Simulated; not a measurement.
{"formula": "K2PdICl3", "space_group": "Amm2", "property": "electric field gradients and quadrupole couplings", "method": {"name": "r²SCAN+rVV10", "program": "dft", "known_error": "In our tests on 74 crystals, 83 quadrupole couplings of various elements lay typically 10% from the measured ones, and within 25% four times in five, though small ones can be far off."}, "notes": ["The gradients are for atoms at rest. Vzz is the tensor's principal value of largest size. A coupling is the size of eQVzz/h, for the isotope's tabulated quadrupole moment Q (Stone, IAEA, INDC(NDS)-0833, 2021). A site's number counts its element's sites in the structure's order.", "Spin–orbit coupling is left out, which can move the gradients at and beside I. In our tests it moved some heavy elements' by next to nothing, and Bi's in Bi₂Se₃ by over half."], "caution": "The crystal's structure or ground state is in some doubt; see the notes after the results.", "values": {"sites": {"K": {"Vzz_1e21_V_per_m2": 0.71, "asymmetry": 0.6, "isotope": "39K", "quadrupole_coupling_size_MHz": 1.04, "highest_NQR_line_MHz": 0.55}, "Pd": {"Vzz_1e21_V_per_m2": null}, "I": {"Vzz_1e21_V_per_m2": 66.3, "asymmetry": 0.02, "isotope": "127I", "quadrupole_coupling_size_MHz": 1103, "highest_NQR_line_MHz": 331}, "Cl1": {"Vzz_1e21_V_per_m2": 14.5, "asymmetry": 0.13, "Vzz_axis": "along c (towards a neighbouring Pd)", "isotope": "35Cl", "quadrupole_coupling_size_MHz": 28.6, "highest_NQR_line_MHz": 14.3}, "Cl2": {"Vzz_1e21_V_per_m2": 16.6, "asymmetry": 0.17, "Vzz_axis": "along b (towards a neighbouring Pd)", "isotope": "35Cl", "quadrupole_coupling_size_MHz": 32.8, "highest_NQR_line_MHz": 16.5}}}, "structure": {"cell": {"a": 4.161, "b": 10.949, "c": 9.302}, "sites": [["K", "4d", 0, 0.2237, 0], ["Pd", "2b", 0.5, 0, 0.2574], ["I", "2b", 0.5, 0, 0.5356], ["Cl", "2b", 0.5, 0, 0.0016], ["Cl", "4e", 0.5, 0.2115, 0.2557]], "relaxed_in": "r²SCAN+rVV10", "starting_structure": "a calculated one, made by putting other elements into a structure from the Materials Project or the Crystallography Open Database and relaxing it with the learned potential PET-OMat"}, "ground_state": {"method": "r²SCAN+rVV10", "program": "dft", "energy_above_hull_meV_per_atom": 35, "magnetic_order": "none"}, "notes_on_the_results": {"notes": ["In 10²¹ V/m², Vzz comes out as −17.0 (asymmetry 0.04) at Pd. That isn't given as a value, since it's what is left of large parts that cancel, on which our codes have disagreed.", "By Löwdin's projections, Cl1's p orbital along the axis of Vzz holds 1.70 electrons, and the two across it 1.95 each on average; Cl2's p orbital along the axis of Vzz holds 1.66 electrons, and the two across it 1.95 each on average. These counts move charge from anions to cations, so they compare only between sites with like neighbours, and to about 0.03 electron. In our tests such counts followed large changes of a gradient, but not always those of about 10%.", "The remaining notes are on the crystal's structure and ground state.", "In our tests on compounds of Rh, Ir, Pd, Pt or Au with oxygen or a halogen, so narrow a gap in r²SCAN+rVV10 was typically 45 to 65% narrower than HSE06's, which may itself be too wide."]}, "run_times": {"this_property": ["r²SCAN+rVV10 single point with electric field gradients (7 atoms, 192 k-points): 18 s on 4 vCPUs (Intel Xeon).", "r²SCAN+rVV10 single point (7 atoms, 192 k-points): 22 s on 4 vCPUs (Intel Xeon).", "Together these used 2.7 vCPU-minutes."]}}